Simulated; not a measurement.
{"fragment": "Ti(cyclo[CCHCHCHCH])(N(CH3)2)3", "formula": "TiC11H22N3", "face": "C54-TiSi₂(111)", "about": "Part of a network of reactions for the thermal atomic layer deposition of TiSi2 on itself. The slab was cut from the crystal at rev-vdW-DF2's lattice (a = 4.805, b = 8.267, c = 8.541 Å), and is 6.9 Å thick, with its lowest 42% of atoms held and Si outermost. In rev-vdW-DF2 it had the lowest surface energy of 26 endings of 9 low-index faces that aren't polar, each in its smallest cell, at chemical potentials midway between those of the film's equilibria with its two neighbouring solids. In rev-vdW-DF2's tests of this slab with Cl, CO and an adatom, a finer k-mesh than the energies' moved an energy of adsorption by up to 0.01 eV (1.1%), a wider cell (where the site was the same) by 0.006 eV (0.5%), and more held layers by 0.04 eV (3.5%), where the percentages are of those energies' mean size. The film is taken to be this form of the crystal, though it may grow in another, or be amorphous.", "method": "Plane-wave PAW DFT. rev-vdW-DF2 made the structures and vibrations, from starts that learned potentials proposed, and r²SCAN+rVV10, optB88-vdW and RPBE are single points on those structures. optB88-vdW is close kin to rev-vdW-DF2, so their agreement shows little, and RPBE has no dispersion, so it binds large fragments too weakly. A star marks what is adsorbed. Each fragment is alone in its cell on a clean face, where a film that grows is crowded and rough. Energies are electronic, with no zero-point energy unless they say so. The slab is Ti32Si64, with its lowest 40 atoms held, in a cell of 1.82 nm² by 27.5 Å, with a dipole correction. Its k-mesh is 2×2 shifted for structures and 2×2 shifted for energies, which are extrapolated from a Gaussian smearing of 0.2 eV. Each energy had a search for lower electronic states. rev-vdW-DF2's also tested for a magnet, and the other methods have spin only where it found one. Free molecules and solids were relaxed in rev-vdW-DF2 too, in cells and meshes of their own, and each method has one cutoff for them and the slab. Atoms count as bonded within 1.22 times the sum of their covalent radii plus 0.1 Å, and hollows of different stacking aren't told apart. Wavenumbers are with the slab held still, so by the reduced mass the stretch of a bond to one of its atoms is too low, by up to about half where that atom is much the lighter.", "search": "The learned potential PET-MAD relaxed 112 starts, which were made by docking it at random sites. It then tried 96 changes to the lowest. Another learned potential relaxed 144 more starts. DFT relaxed 4 of the proposed structures.", "known_errors": ["Against 9 binding energies of H, O and small molecules on Ru, Rh and Ir, derived from measurements, the mean absolute error was 0.33 eV (29% of the mean size) in rev-vdW-DF2, 0.49 (43%) in r²SCAN+rVV10, 0.33 (29%) in optB88-vdW and 0.29 (25%) in RPBE. In rev-vdW-DF2, all of them were too strong. RPBE's error is mostly that of NH₃ and two alkanes, which it binds too weakly or not at all. In rev-vdW-DF2, 7 differences between them of over 0.2 eV (0.61 on average) were 25% off, and 100% had the right sign. So rev-vdW-DF2 missed our pass mark (0.2 eV and 25%, with differences under 50% off and 85% right in sign). Trends between faces are barely tested. No measured case had a halogen, a precursor or a large ligand, or was on Mo or a compound.", "In all 26 whole reactions that were checked against tabulated enthalpies (of metal halides, carbonyls and RuO₄), all four methods put the way from the gaseous precursor to the film too far uphill, by a mean 1.6 to 1.9 eV a molecule (47% to 57% of the mean size). Their spread doesn't show this error, and how it's shared among the steps is unknown.", "A random 75 early fragments were searched again, about three times as hard and from another seed. In rev-vdW-DF2 that found a state over 0.1 eV lower (3% of a mean formation energy) in 6 of them, by at most 0.8 eV. The larger ones among them had had about 50 to 65 starts on PET-MAD, where later ones have 112."], "first_starts_that_became_something_else_on_PET-MAD": {"Ti(cyclo[CCHCHCHCH])(N(CH3)2)2* + N(CH3)2*": 8, "Ti(cyclo[C(N(CH3)2)CHCHCHCH])(N(CH3)2)2*": 3, "Ti(N(CH3)2)3* + cyclo[CCHCHCHCH]*": 1, "Ti(cyclo[CCH(N(CH3)2)CHCHCH])(N(CH3)2)2*": 1}, "formation_energy_eV": {"reaction": "Ti(solid) + 11 CH4(g) + 3 NH3(g) → Ti(cyclo[CCHCHCHCH])(N(CH3)2)3* + 15.5 H2(g)", "rev-vdW-DF2": 8.38, "r²SCAN+rVV10": 9.65, "optB88-vdW": 7.99, "RPBE": 12.84, "range": "4.85 eV, 50% of their mean size (1.66 eV without RPBE)", "signs": "agree"}, "in_rev-vdW-DF2": {"bonded": "Ti to 1 Si; N to 1 Si; C to 1 Si and 1 Ti", "bonds_to_the_slab_Å": {"Ti1–Si(s)": [3.12], "N24–Si(s)": [1.97], "C29–Si(s)": [1.96], "C29–Ti(s)": [2.42]}, "own_bonds_Å": {"Ti1–N6": 1.94, "C2–N6": 1.46, "N6–C7": 1.46, "Ti1–N15": 1.91, "C11–N15": 1.45, "N15–C16": 1.46, "Ti1–N24": 2.18, "C20–N24": 1.48, "N24–C25": 1.48, "Ti1–C29": 2.32, "Ti1–C30": 2.33, "C29–C30": 1.46, "Ti1–C32": 2.38, "C30–C32": 1.41, "Ti1–C34": 2.41, "C32–C34": 1.42, "Ti1–C36": 2.37, "C29–C36": 1.43, "C34–C36": 1.41}, "bader_charge_e": -0.84, "bader_charges_e": {"Ti1": 1.85, "C2": 0.34, "N6": -1.1, "C7": 0.34, "C11": 0.34, "N15": -1.09, "C16": 0.31, "C20": 0.28, "N24": -1.31, "C25": 0.28, "C29": -0.85, "C30": -0.2, "C32": -0.12, "C34": -0.12, "C36": -0.13}, "work_function_eV": {"clean": 4.68, "with_it": 3.27}, "d_band_centre_of_the_bonded_atoms_when_clean_eV": 1.13, "largest_move_of_a_slab_atom_Å": 0.86, "wavenumbers_cm-1": "34 42 52 67 72 82 104 117 136 154 164 178 190 195 200 216 220 228 233 236 254 266 274 297 307 320 324 347 358 375 394 419 447 486 552 571 578 626 797 812 832 848 868 883 904 917 944 1005 1010 1031 1034 1037 1053 1056 1057 1060 1089 1099 1107 1114 1124 1125 1128 1177 1193 1226 1232 1277 1347 1377 1383 1387 1400 1403 1406 1407 1409 1412 1416 1422 1428 1432 1433 1439 1441 1444 1447 1456 1462 2863 2868 2874 2880 2892 2896 2898 2905 2919 2924 2947 2958 2986 3024 3025 3037 3043 3046 3111 3120 3126 3139", "poses_and_their_eV_above_it_on_the_structures_mesh": [["Ti to 1 Si; N to 1 Si; C to 1 Si and 1 Ti", 0.0], ["N to 1 Si; C to 1 Si", 0.21], ["N to 1 Si (×2); C to 1 Si", 0.26]], "structure_Å": "Ti1 0.00 0.00 3.36; C2 0.22 -0.11 6.37; H3 0.04 -0.96 7.06; H4 0.97 0.54 6.86; H5 -0.72 0.46 6.28; N6 0.69 -0.57 5.08; C7 1.97 -1.25 5.23; H8 1.86 -2.15 5.87; H9 2.72 -0.59 5.72; H10 2.38 -1.57 4.27; C11 -2.22 2.24 3.45; H12 -2.66 2.68 4.37; H13 -3.04 2.13 2.72; H14 -1.50 2.96 3.05; N15 -1.60 0.96 3.74; C16 -2.53 0.11 4.48; H17 -3.44 -0.11 3.88; H18 -2.85 0.60 5.42; H19 -2.07 -0.85 4.75; C20 -1.79 -2.40 2.58; H21 -1.97 -3.31 1.97; H22 -1.82 -2.70 3.64; H23 -2.59 -1.69 2.36; N24 -0.46 -1.83 2.26; C25 0.55 -2.86 2.56; H26 0.56 -3.08 3.64; H27 0.31 -3.79 2.01; H28 1.55 -2.57 2.23; C29 0.71 0.37 1.18; C30 1.88 0.07 1.99; H31 2.49 -0.83 1.92; C32 2.07 1.10 2.94; H33 2.87 1.16 3.68; C34 1.05 2.07 2.73; H35 0.92 2.99 3.30; C36 0.25 1.63 1.66; H37 -0.64 2.13 1.28; Si(s) -0.42 -1.05 0.45; Ti(s) 1.88 0.14 -0.93"}, "notes_on_the_results": {"doubts": ["It moves an atom of the slab by 0.86 Å, so it doesn't simply lie on the face as that was cut."]}, "run_times": ["a search for a fragment's poses with the learned potential PET-MAD (133 atoms): 2,332 s on 16 vCPUs (AMD EPYC).", "relaxations with a learned potential, and not DFT (133 atoms): 45 s on one shared H100.", "rev-vdW-DF2 relaxation of a slab, 5 runs (96 to 133 atoms): 48 to 537 s each on 16 vCPUs (AMD EPYC).", "rev-vdW-DF2 single point on a slab, with a search for lower electronic states, 3 runs (96 to 133 atoms): 40 to 374 s each on 16 vCPUs (AMD EPYC).", "r²SCAN+rVV10 single point on a slab, with a search for lower electronic states, 2 runs (96 to 133 atoms): 135 s each on 16 vCPUs (AMD EPYC).", "optB88-vdW single point on a slab, with a search for lower electronic states, 2 runs (96 to 133 atoms): 40 to 49 s each on 16 vCPUs (AMD EPYC).", "RPBE single point on a slab, with a search for lower electronic states, 2 runs (96 to 133 atoms): 27 to 32 s each on 16 vCPUs (AMD EPYC).", "rev-vdW-DF2 force constants of an adsorbate by finite differences in the DFT code, 7 runs (133 atoms): 820 to 1,418 s each on 16 vCPUs (AMD EPYC, Intel Xeon)."]}